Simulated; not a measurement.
{"formula": "NiPtIrO6", "space_group": "P-31c", "property": "surface energy and work function", "of": {"face": "(1 0 -1 0)", "termination": "PtO2 (out of PtIrO4), with IrO2 (out of PtIrO4) at 1.39 Å and Ni2O4 at 2.88 Å beneath it as cut"}, "method": {"name": "r²SCAN on a slab", "program": "dft", "known_error": "In our r²SCAN tests on four faces of Fe and Ni, work functions were 0.25 to 1.0 eV too low, and Fe's mean surface energy matched measurement; other magnets' are untested."}, "notes": ["The slab was started in the crystal's magnetic order, and no other was tried at the face.", "The surface stress is rough: in our test on one face of a metal, it went from 0.8 to 1.9 N/m with the mesh and the thickness.", "The moments are sizes, for each element's outermost atoms, however deep those lie. Each is within a sphere whose radius is about 0.4 of its atom's shortest bond, so a change in that bond at the face changes the value by that alone.", "The cut isn't flat, but goes round some atoms.", "The cut breaks 9.2 Ni–O (2.06 Å) and 9.2 Pt–O (1.99 Å) bonds per nm², for the two new faces together.", "The slab's atoms weren't shaken in DFT, so any distortion that orders the orbitals at the face may have been missed. In our tests with a U on six faces whose ions have a choice of orbitals, shaking lowered two surface energies, by 12 and 23%.", "The slab is bare and stoichiometric. A learned potential (PET-OMat) chose its cut and starting positions, from which r²SCAN relaxed it. A reconstruction may have been missed, and no other thickness was tried.", "The values leave out spin–orbit coupling.", "The remaining notes are on the crystal's structure and ground state.", "Without a U, r²SCAN can turn an insulating oxide or halide with moments into a metal.", "The magnetic orders were compared without spin–orbit coupling, which is strong on Ir, and can change which is lowest.", "r²SCAN can give a metal moments that are too large, or that the real one lacks, and can choose the wrong order."], "caution": "Some of these results are doubtful; see the notes after them.", "values": {"surface_energy_J_per_m2": 1.53, "work_function_eV": 6.1, "tensile_surface_stress_averaged_over_directions_N_per_m": 0.2, "outer_atoms_move_out_from_slab_middle_A": {"O": {"least": -0.24, "greatest": -0.04}, "Pt": -0.41}, "moment_within_spheres_of_topmost_atoms_μB": {"Ir": 0.33, "Ni": 1.44}, "their_moment_within_spheres_in_the_crystal_μB": {"Ir": 0.9, "Ni": 1.49}}, "structure": {"cell": {"a": 5.076, "c": 8.552}, "sites": [["Ni", "2b", 0, 0, 0], ["Pt", "2c", "1/3", "2/3", 0.25], ["Ir", "2d", "2/3", "1/3", 0.25], ["O", "12i", 0.0077, 0.3507, 0.6261]], "relaxed_in": "r²SCAN", "starting_structure": "a calculated one from the Alexandria database", "slab": {"atoms": 54, "thickness_A": 13.2, "surface_cell": {"a": 5.08, "b": 8.55, "gamma": 90.0}}}, "ground_state": {"method": "r²SCAN", "program": "dft", "energy_above_hull_meV_per_atom": 121, "magnetic_order": "ferrimagnetic", "kind_of_order_is_decided_in_this_method": false}, "notes_on_the_results": {"notes": ["In r²SCAN+U (U = 2.4 eV on Ni) the crystal is a metal. Here it's relaxed and cut without the U, which our slabs keep only for closed shells, or for magnets with a clear gap. The slab's d or f electrons may still have settled in other orbitals than the crystal's, which isn't checked directly.", "The remaining notes are on the crystal's structure and ground state.", "The magnetic order is undecided, since the lowest states are too close to rank with confidence.", "The Ni and Ir ions lie on a symmetry axis and, by a rough count from the net moment, may have their d level partly filled, and no run started from a Jahn–Teller distortion that alternates from ion to ion. So r²SCAN could have missed a gap that needs such a distortion, or an order of the orbitals or charges.", "Spin–orbit coupling takes the ground state's density of states at the Fermi level from 0.19 to 0.33 per eV per atom."]}, "run_times": {"this_property": ["The learned potential PET-OMat, first guess at the structure, which DFT may not use (18 atoms): 10 s on 4 vCPUs (AMD EPYC).", "The learned potential PET-OMat, screening and relaxations of candidate slabs, 4 runs: from 1.9 min (at most 96 atoms, 1 face) to 6.8 min (at most 96 atoms, 11 faces) on 16 vCPUs (AMD EPYC), summing to 16 min.", "r²SCAN relaxation in a fixed cell, 5 runs (spin-polarised, cell with vacuum): from 2.3 min (36 atoms, 64 k-points, 6 steps) to 5.7 min (72 atoms, 24 k-points, 8 steps) on 16 vCPUs, summing to 17 min.", "r²SCAN single point, 9 runs (spin-polarised): from 40 s (18 atoms, 968 k-points) to 11 min (72 atoms, 55 k-points, cell with vacuum) on 16 vCPUs, summing to 33 min.", "Together these used 18 vCPU-hours.", "These runs were for 5 cuts of its faces together."]}}